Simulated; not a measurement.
{"formula": "NaFeO2", "space_group": "P4_12_12", "property": "Bader charges", "method": {"name": "r²SCAN+U (U = 2.5 eV on Fe), with Bader's analysis of the density", "program": "our DFT code", "known_error": "In our tests on over 100 crystals, our DFT code's and VASP's mean charges of an element differed by 0.01 e in the median, and by about 0.3 e at most, in perchlorates, where our DFT code's match a calculation with all the electrons."}, "notes": ["A Bader charge is not an oxidation state: in a salt it's usually smaller, and in an alloy it also counts how the atoms share the space.", "Our own script averages the atoms' charges, and gives any maximum of the density on a bond between two like atoms of a non-metal or metalloid to those atoms.", "The remaining notes are on the crystal's structure and ground state.", "A real form can lie above another if it is made at high pressure or temperature. DFT can also misrank two forms, as r²SCAN puts rutile above anatase, and hcp Co above bcc.", "In our tests on oxides, the gap in r²SCAN with a U missed measured ones by 0.5 eV on average, and was about as often too wide as too narrow.", "r²SCAN+U can choose the wrong magnetic order, or give one to a crystal that really has none."], "structure": {"cell": {"a": 5.562, "c": 7.185}, "sites": [["Na", "4a", 0.198, 0.198, 0], ["Fe", "4a", 0.8141, 0.8141, 0], ["O", "8b", 0.1464, 0.7783, 0.9636]], "relaxed_in": "r²SCAN+U (U = 2.5 eV on Fe)", "starting_structure": "a calculated one from the Materials Project"}, "values": {"mean_charges_e": {"Na": 0.88, "Fe": 1.78, "O": -1.33}, "mean_basin_volumes_Å3": {"Na": 9.0, "Fe": 10.1, "O": 18.3}}, "ground_state": {"method": "r²SCAN+U", "program": "our DFT code", "energy_above_hull_meV_per_atom": 10, "magnetic_order": "antiferromagnetic"}, "notes_on_the_results": {"notes": ["The remaining notes are on the crystal's structure and ground state.", "The crystal lies 10 meV per atom above another structure of this formula, one from the Materials Project in space group R-3m."]}, "run_times": {"this_property": ["Our DFT code, r²SCAN+U single point with Bader charges (16 atoms, 192 k-points, spin-polarised): 39 s on 16 vCPUs (AMD EPYC)."]}}